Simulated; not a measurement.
{"formula": "MgGa2S4", "space_group": "C2/c", "property": "the electronic and static permittivities, Born charges and optical vibrations at Γ", "method": {"name": "the dielectric response, starting from the crystal as relaxed in revPBE", "program": "our DFT code", "run_in": "revPBE", "as_run": ["Our DFT code calculated the response to a field and the vibrations at Γ by perturbation theory in revPBE, for the relaxed crystal. The k-mesh may be coarse for the vibrations. It wasn't refined further, since a small error in their forces would change the static permittivity by under 4%."], "by_quantity": ["birefringence: revPBE, of the electrons alone, at long wavelengths; in size", "refractive index: revPBE, of the electrons alone, at long wavelengths"], "in_general": "Perturbation theory gives the electronic permittivity and, except in most magnets, the Born charges. Where it can't take the ground state's functional, another stands in. Harmonic vibrations give the ions' part. Against measurements, r²SCAN's electronic permittivity was typically 5% off (HSE06's 2%), at worst 31% high or 66% low, and the top frequency 3%. Across 120 crystals, r²SCAN's static permittivity was typically 4% off below 20, and 21% above. Our DFT code gives the electrons' response and force constants. A repeat uses VASP. Our own scripts take slopes where runs give only forces or Berry phases, impose symmetry and sum rules, find the modes, and apply Gonze and Lee's formulas."}, "notes": ["Our DFT code calculated the response to a field and the vibrations at Γ by perturbation theory in revPBE, for the relaxed crystal. The k-mesh may be coarse for the vibrations. It wasn't refined further, since a small error in their forces would change the static permittivity by under 4%."], "values": {"electronic_permittivity": 5.39, "static_permittivity": 10.3, "refractive_index": 2.322, "birefringence": 0.125, "lowest_optical_vibration_at_Γ_in_cm⁻¹": 54, "highest_vibration_at_Γ_without_the_longitudinal_shift_in_cm⁻¹": 422, "highest_vibration_at_Γ_with_the_longitudinal_shift_in_cm⁻¹": 422}, "structure": {"cell": {"a": 13.273, "b": 23.061, "c": 6.521, "beta": 108.02}, "sites": [["Mg", "4e", 0, 0.0449, 0.25], ["Mg", "4e", 0, 0.2211, 0.25], ["Mg", "4e", 0, 0.8697, 0.25], ["Ga", "8f", 0.1891, 0.2997, 0.8559], ["Ga", "8f", 0.2176, 0.3742, 0.3898], ["Ga", "8f", 0.2232, 0.4596, 0.8919], ["S", "8f", 0.1014, 0.0443, 0.9765], ["S", "8f", 0.104, 0.1343, 0.4775], ["S", "8f", 0.119, 0.3047, 0.4928], ["S", "8f", 0.1288, 0.2185, 0.9978], ["S", "8f", 0.1386, 0.3825, 0.0107], ["S", "8f", 0.1489, 0.4594, 0.5107]], "relaxed_in": "revPBE", "starting_structure": "a calculated one from the Materials Project"}, "notes_on_the_results": {"notes": ["Electronic permittivity ε∞, with the ions held: 5.48 along b, and from 5.05 to 5.63 in the plane of a and c, with a mean of 5.39. Well below the gap and above the vibrations, the mean gives a refractive index of 2.322, and the birefringence is 0.125.", "Born charges in e, as means over directions, with their range over an element's sites: Mg +2.22 to +2.70, Ga +2.47 to +2.59, S −1.93 to −1.79.", "Static permittivity, with the ions free and the cell held: 10.6 along b, and from 9.83 to 10.4 in the plane of a and c, with a mean of 10.3. Of the 4.89 that the ions add to the mean, 0.38 comes from the vibration at 265 cm⁻¹ (kinetic energy 70% S, 17% Mg and 12% Ga). The lowest vibration that adds 0.1 or more is at 77 cm⁻¹ (48% S, 38% Ga and 15% Mg), and adds 0.13. The polar vibrations' mean frequency, weighted by what each adds and taken over inverse squares, is 165 cm⁻¹.", "Optical vibrations at Γ, without the longitudinal shift, run from 54 to 422 cm⁻¹, and number 123. The lowest one's kinetic energy is 69% Ga and 30% S, and the highest one's 76% S and 24% Ga. With the field that a long polar wave brings, the polar vibrations reach 415 cm⁻¹ at most, so the highest frequency is still the 422 of one that isn't polar."]}, "run_times": {"this_calculation": ["Our DFT code, revPBE DFPT Γ-point phonons, permittivity and Born charges with their ground state (42 atoms, 16 k-points, 16-point k-mesh for the density and further k-points of its own for the field's response): 14 min on 16 vCPUs (Intel Xeon)."]}}